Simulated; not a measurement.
{"formula": "YSc3Ga2", "space_group": "Immm", "property": "orbital make-up of the electronic states", "method": {"name": "r²SCAN, with Löwdin's projections of the states", "program": "our DFT code", "known_error": "In our tests on 61 crystals, our DFT code and VASP agreed within 0.05 eV on a centre and 1 point on a share nine times in ten, but another choice of orbitals often changes a share by 10 to 60% of itself, and typically moves a centre by 0.1 eV, or by 0.3 for an early metal's d and 0.7 for a metal's p."}, "notes": ["Our DFT code projects the states on free atoms' orbitals, made orthogonal by Löwdin's method, and our own script averages over energy, so counts and shares are approximate.", "A shell's centre is the mean energy of the middle 80% of its filled states, over all its element's atoms, and its marks are the means around their 10% and 90% points. Its count includes its share of the bonds, so a formally empty shell has one too.", "Energies are from the Fermi level, and states are counted down to −17 eV. A shell may have gaps between its marks, so its centre is a mean and needn't be a level. Weight in a distant band can pull a mark far out, and the centre too.", "Densities of states are of both spins, and are converged to about 5%, except beside narrow peaks and in dips. Those at the Fermi level are averaged over about 0.1 eV, so beside a steep edge they take in its tail.", "The rest of the states lies in shells that aren't named, such as most elements' outer s, or in no orbital, as between the atoms. Most metals' empty p shells aren't projected on, so their neighbours' counts and shares take in part of that weight.", "The d shells of Y and Sc are wide enough to take in part of the neighbours' states, so their weight in the filled states and at the Fermi level can be too high."], "caution": "The crystal's structure or ground state is in some doubt; see the notes after the results.", "values": {"filled_shells": {"Y 4d": {"electrons_per_atom": 2.1, "centre_eV": -1.6, "lower_mark_eV": -5.4, "upper_mark_eV": -0.3}, "Sc 3d": {"electrons_per_atom": 1.7, "centre_eV": -1.17, "lower_mark_eV": -3.7, "upper_mark_eV": -0.3}, "Ga 4s": {"electrons_per_atom": 1.2, "centre_eV": -6.38, "lower_mark_eV": -7.6, "upper_mark_eV": -4.1}, "Ga 4p": {"electrons_per_atom": 2.8, "centre_eV": -1.77, "lower_mark_eV": -3.7, "upper_mark_eV": -0.6}}, "states_at_the_fermi_level_per_eV_per_atom": 0.52, "mean_states_per_eV_per_atom_in_ranges_from_the_fermi_level": {"−1.5 to 0 eV": 0.92, "−0.3 to 0 eV": 0.51, "0 to 0.3 eV": 0.86, "0 to 1.5 eV": 1.05}, "shares_at_the_fermi_level_percent": {"Sc 3d": 67, "Y 4d": 16, "Ga 4p": 11, "Ga 4s": 1, "the rest": 6}, "states_at_the_fermi_level_per_eV_per_atom_of_its_element": {"Y 4d": 0.51, "Sc 3d": 0.69, "Ga 4s": 0.009, "Ga 4p": 0.16}}, "structure": {"cell": {"a": 4.31, "b": 8.952, "c": 14.275}, "sites": [["Y", "4i", 0, 0, 0.1262], ["Sc", "4g", 0, 0.3321, 0], ["Sc", "8l", 0, 0.1944, 0.3274], ["Ga", "4h", 0, 0.356, 0.5], ["Ga", "4j", 0.5, 0, 0.2887]], "relaxed_in": "r²SCAN", "starting_structure": "a calculated one from the Alexandria database"}, "ground_state": {"method": "r²SCAN", "program": "our DFT code", "energy_above_hull_meV_per_atom": 93, "magnetic_order": "ferromagnetic"}, "notes_on_the_results": {"notes": ["Within 1.5 eV of the Fermi level the density of states, per eV and atom and averaged over about 0.1 eV, is highest (1.25) at −1.15 eV. It stays above half of that from −1.48 to −0.28 eV. Within 1.5 eV of the Fermi level it is lowest (0.50) at −0.05 eV.", "The remaining notes are on the crystal's structure and ground state.", "Another structure of this formula, one from Alexandria in space group Pmc2_1, lies 63 meV per atom below the crystal.", "DFT often gives a metal weak moments that the real one lacks, so this one's may not be real."]}, "run_times": {"this_property": ["Our DFT code, r²SCAN single point with density of states (12 atoms, 9×9×9 k-mesh, 17×17×17 k-mesh for the density of states, spin-polarised): 6.3 min on 16 vCPUs (Intel Xeon)."]}}